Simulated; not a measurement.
{"formula": "CH7NO", "space_group": "Pbca", "property": "electric field gradients and quadrupole couplings", "method": {"name": "r²SCAN+rVV10", "program": "dft", "known_error": "In our tests on 74 crystals, 83 quadrupole couplings of various elements lay typically 10% from the measured ones, and within 25% four times in five, though small ones can be far off."}, "notes": ["The gradients are for atoms at rest. Vzz is the tensor's principal value of largest size. A coupling is the size of eQVzz/h, for the isotope's tabulated quadrupole moment Q (Stone, IAEA, INDC(NDS)-0833, 2021). A site's number counts its element's sites in the structure's order.", "Our tests had no ²H, and no ¹⁴N in a molecule. Where water or a CH₃, NH₃ or NH₄ group turns, a measured coupling is an average, and can be far smaller.", "The remaining notes are on the crystal's structure and ground state.", "In a crystal of molecules, the gap in r²SCAN+rVV10 was typically 35 to 45% narrower than by G₀W₀ in our tests."], "caution": "Some of these results are doubtful; see the notes after them.", "structure": {"cell": {"a": 7.348, "b": 10.694, "c": 7.517}, "sites": [["C", "8c", 0.2164, 0.2342, 0.0491], ["H", "8c", 0.0518, 0.0519, 0.3224], ["H", "8c", 0.061, 0.5598, 0.6743], ["H", "8c", 0.078, 0.1997, 0.0262], ["H", "8c", 0.1065, 0.5405, 0.3311], ["H", "8c", 0.1506, 0.0902, 0.6037], ["H", "8c", 0.1918, 0.6838, 0.9601], ["H", "8c", 0.2454, 0.7122, 0.1864], ["O", "8c", 0.2306, 0.1357, 0.5139], ["N", "8c", 0.0261, 0.0101, 0.7471]], "relaxed_in": "r²SCAN+rVV10", "starting_structure": "a measured one, of the deuterated compound, from the Crystallography Open Database"}, "values": {"sites": {"C": {"Vzz_1e21_V_per_m2": 3.62, "asymmetry": 0.01}, "H1": {"Vzz_1e21_V_per_m2": 3.38, "asymmetry": 0.1, "isotope": "2H", "quadrupole_coupling_size_MHz": 0.234, "highest_NQR_line_MHz": 0.181}, "H2": {"Vzz_1e21_V_per_m2": 3.37, "asymmetry": 0.11, "isotope": "2H", "quadrupole_coupling_size_MHz": 0.233, "highest_NQR_line_MHz": 0.181}, "H3": {"Vzz_1e21_V_per_m2": 2.69, "asymmetry": 0.08, "isotope": "2H", "quadrupole_coupling_size_MHz": 0.186, "highest_NQR_line_MHz": 0.143}, "H4": {"Vzz_1e21_V_per_m2": 3.35, "asymmetry": 0.1, "isotope": "2H", "quadrupole_coupling_size_MHz": 0.231, "highest_NQR_line_MHz": 0.18}, "H5": {"Vzz_1e21_V_per_m2": 2.01, "asymmetry": 0.22, "isotope": "2H", "quadrupole_coupling_size_MHz": 0.139, "highest_NQR_line_MHz": 0.112}, "H6": {"Vzz_1e21_V_per_m2": 2.74, "asymmetry": 0.08, "isotope": "2H", "quadrupole_coupling_size_MHz": 0.19, "highest_NQR_line_MHz": 0.146}, "H7": {"Vzz_1e21_V_per_m2": 2.68, "asymmetry": 0.08, "isotope": "2H", "quadrupole_coupling_size_MHz": 0.185, "highest_NQR_line_MHz": 0.143}, "O": {"Vzz_1e21_V_per_m2": 15.7, "asymmetry": 0.88, "isotope": "17O", "quadrupole_coupling_size_MHz": 9.69, "highest_NQR_line_MHz": 2.62}, "N": {"Vzz_1e21_V_per_m2": -6.53, "asymmetry": 0.01, "Vzz_axis": "at 67° to the line to its nearest atom, an H", "isotope": "14N", "quadrupole_coupling_size_MHz": 3.23, "highest_NQR_line_MHz": 2.43}}}, "ground_state": {"method": "r²SCAN+rVV10", "program": "dft", "energy_above_hull_meV_per_atom": 82, "magnetic_order": "none"}, "notes_on_the_results": {"notes": ["Among the atoms of N, Vzz lies along 4 different directions.", "By Löwdin's projections, N's p orbital along the axis of Vzz holds 1.71 electrons, and the two across it 1.34 each on average. These counts move charge from anions to cations, so they compare only between sites with like neighbours, and to about 0.03 electron. In our tests such counts followed large changes of a gradient, but not always those of about 10%.", "Where the asymmetry is near 1, Vzz's sign and axis say little.", "The remaining notes are on the crystal's structure and ground state.", "Its volume ends 8% smaller than in the measured structure from which it began. The calculation leaves out thermal and zero-point expansion."]}, "run_times": {"this_property": ["r²SCAN+rVV10 single point with electric field gradients (80 atoms, 72 k-points): 15 s on 16 vCPUs (Intel Xeon).", "r²SCAN+rVV10 single point (80 atoms, 72 k-points): 40 s on 16 vCPUs (Intel Xeon).", "Together these used 15 vCPU-minutes."]}}